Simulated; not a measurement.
{"title": "Selective deposition: MoO₂Cl₂ [dichlorodioxomolybdenum] on a layer of the inhibitor AcOH [acetic acid] on bare Pt(111)", "layer": {"each_molecule_binds_by": "AcOH → C₂H₃O₂* + ½ H₂", "molecules_in_the_full_cell": 12, "molecules_per_nm2": 7.2, "note": "The layer is taken as given here, whether or not it would form and last at a process's temperature."}, "notation": "A star marks what is bound to the surface, and an inhibitor's group is written as its formula in square brackets.", "series": [{"series": "Selective deposition: MoO₂Cl₂ [dichlorodioxomolybdenum] on a layer of AcOH [acetic acid] on each surface", "what_changes": "the surface"}, {"series": "Selective deposition: each precursor on a layer of AcOH [acetic acid] on bare Pt(111)", "what_changes": "the precursor"}, {"series": "Selective deposition: MoO₂Cl₂ [dichlorodioxomolybdenum] on a layer of each inhibitor on bare Pt(111)", "what_changes": "the inhibitor"}], "method": {"slab": "The slab was cut from the bulk crystal, with 4 atomic layers. The lowest 2 are held at the bulk's places. Its pattern was then repeated in a wider cell. Learned potentials proposed the layer's packing. For this record DFT relaxed all but the 50 held atoms of the slab's 184 (Pt₁₀₀C₂₄H₃₆O₂₄), in a periodic cell of 13.88 by 13.88 Å at 120° (1.67 nm²) that is 30 Å high. Those atoms and that height are the full layer's.", "dft": "Plane-wave PAW DFT, with a cutoff of 570 eV (around which the plane waves fade out), a 2×2 mesh of k-points shifted from Γ by 0.5 and 0.5 of a step, Gaussian smearing of 0.2 eV and a dipole correction. Each gas is one molecule in a box, at the same cutoff. Structures were converged on r²SCAN+rVV10's own forces, to 0.05 eV/Å, or at worst 0.1, unless a doubt says otherwise, by our optimiser, in which a learned potential only chooses the next point. Each energy is then a single point with a search for lower electronic states, magnetic ones included. The values in optB88-vdW and rev-vdW-DF2 are such single points on r²SCAN+rVV10's structures, and not those methods' own minima or saddles.", "search": "The structures were proposed by the potential PET-MAD (PET-MAD-S 1.6, learned from r²SCAN without spin), with D3(BJ) added. For binding, the whole precursor was dropped on the layer from up to 30 starts, and the lowest were briefly annealed with the layer. A reaction's own start counts as bound too, unless the potential's way in to it has a hump that would hinder it. A lower start behind such a hump is noted, or listed as a reaction if it binds by over 1.8 eV. Each search's energies count from the lowest, in DFT, of a few forms of the layer alone, among them any lower one that it had itself made. These reactions were searched, unless a note says otherwise: the sort that is fastest on the clean face and up to two others, at the roomiest places that the layer leaves, and the likeliest of a few sorts of attack on the inhibitor. For each, the precursor was lowered into the layer from up to 30 starts, held with its bonds half made, and annealed. The lowest structures were climbed to saddles, or scanned along those bonds. Where the top was low, the precursor was also drawn back out by stages, to look for a higher point on its way in. DFT then converged the best path's top and its products, but didn't follow the path between them. A saddle has a negative curvature in DFT along the reacting bonds, and may have soft unstable motions besides. Where none was reached, the top is a structure that springs held, without the springs' energy, which can lie above or below the true saddle. Where the way in has a top too, the values are for the one whose free energy at 500 K is estimated to be higher, and each rate takes whichever is higher by its own method and temperature. One search or more was repeated with springs that keep the face's reacting atoms or the attacked inhibitor in place, as its first path had strayed. That can also bar a real path, such as one that pulls an atom out of the face. A second learned potential also annealed some of the best structures, and its structure is used where DFT found that clearly lower. A lower pose or path, or another reaction altogether, may exist.", "states": "All of these are r²SCAN+rVV10's, unless a key names another method. An atom's number is its place in the cell, and a bonded neighbour is any atom within about 1.3 times the sum of the covalent radii, which at a saddle can be a mere contact. Energies count from the surface before the step, with any arriving gas far away. Atoms' moments are Hirshfeld's. The dipole is the whole cell's, and is positive where its positive end is on top. The room above a site is the mean distance to the inhibitors' nearest heavy atom from points 1.5, 3 and 4.5 Å above it, each counted up to 6 Å. Positions are those of the precursor and the atoms that hold it, with the vacuum along +z.", "rates": "Rates are by transition-state theory, from each named method's energies on r²SCAN+rVV10's structures, with a value for each temperature. The spread is the range of the methods' logarithms. rev-vdW-DF2 and optB88-vdW are close kin, so their agreement shows little. Gases are ideal, with their translation, rigid rotation, symmetry number and spin. Vibrations from the clean face are r²SCAN+rVV10's harmonic ones for the same sort of state without the inhibitor, so they leave out any entropy that crowding takes. Estimated vibrations come from a rule of ours, which turns a gas's rigid motions into soft vibrations and is fitted to calculated ones, so their prefactors are only typical ones. On 919 calculated states, most of them outside that fit, it misses the free energy's thermal part by 12% on average (about 13-fold in a rate at 280 °C), and by far more with bulky ligands, so it's shifted to match a like calculated state where there is one. Every site is taken to cover 0.2 nm², to match the calculated one, to ignore its neighbours and to trap each molecule that strikes it while it's empty. Desorption follows from that by detailed balance. “At once” marks a constant over kT/h, about 10¹³ s⁻¹, where this theory fails and no spread is given. A reaction's rate is how fast an unreacted site is converted for good, if that were its only reaction. A product can fall back until its by-product leaves, or until a further step uses it up, which is assumed to take a second. Only the time that a site spends unreacted is counted, so a rate can exceed that step's. The rate includes the wait for a molecule, so it can't exceed the collisions, and methods that all reach that limit may still differ on the barrier. Tunnelling, other conformers and a weakly bound molecule's free gliding are left out, so the spread isn't the whole error. These are single steps on an ideal face, and not rates of growth."}, "known_errors": ["This method's transition states missed our check against measurements: r²SCAN+rVV10 put 18 of 19, mostly of small molecules on silicon and metals, lower against the gas than experiments do, and was off by 0.38 eV on average (76% of their mean size, or 3.7 decades in a rate at 250 °C), and rev-vdW-DF2 by 0.30 eV (59%). A second check judged r²SCAN+rVV10's mean errors by pass marks that we fixed beforehand. Its measurements are mostly of small molecules, and its desorptions mostly of weakly bound ones, near 200 K. The 55 free-energy barriers to desorption from metals were 22% off, mostly too high, which passes, but is no better than guessing one value for all (rev-vdW-DF2 was 30% off, mostly too low, and misses). Without Au and Ag r²SCAN+rVV10's error is 32%, which would miss. The 31 on bare oxides and graphite were 18% off, which passes (rev-vdW-DF2 was 29% off, and misses). The 20 prefactors of desorption were 1.5 decades off, mostly too high, which only just passes, but is no better than guessing one value for all. The 16 free-energy barriers to a first reaction on metals were 26% off, mostly too low, which misses (rev-vdW-DF2 was 26% off, mostly too low, and misses). The 14 free-energy barriers to a layer's decomposition on metals were 51% off, mostly too high, which misses, and is no better than guessing one value for all (rev-vdW-DF2 was 50% off, and misses). The worst was four times too high, in a perfect layer that left its fragments no free site, and 3 more layers gave no value. The 10 chances that a precursor reacts at a collision were 4.2 decades off, too high in 8, which misses, and is no better than guessing one value for all (rev-vdW-DF2 was 4.0 decades off, too high in 8, and misses). About half of those references are our estimates from the dose that saturates a face, whereas the calculation is for its best site. The 12 chances that H₂ or CH₄ reacts at a collision with a metal were 1.6 decades off, too high in 12, which passes (rev-vdW-DF2 was 1.0 decades off, too high in 10, and passes). The 43 full layers' densities were 27% off, which misses. On metals the outcome was right for 42 of 43 molecules that react on heating, and 18 of 27 that leave whole, which misses. Another 5 of its slowest cases hadn't ended. No rate was checked for a precursor of Mo, Ru or Hf, on a native oxide, or for any precursor on a layer.", "The layer is one packing in a small periodic cell, on an ideal slab, and a missing molecule repeats in every cell. A real layer has a range of gaps, and boundaries and dirt, and can spread aside to make room. A co-reactant can also change it, as by hydrolysing a silane's remaining ligands. So these numbers don't say whether a real film grows. No barrier in a layer has been checked against a measurement.", "Forty cases on layers were searched again, from another seed and with twice the effort. In r²SCAN+rVV10, 76 bound states moved by 0.06 eV on average (5% of the binding), and three were lower by 0.2 to 0.9 eV. 126 reactions' tops moved by 0.15 eV (13% of their mean distance from the gas's level): 12 were lower by 0.2 to 1.3 eV, and 14 higher by 0.2 to 1.0. So the fastest rate at 250 °C moved over a hundredfold on 17 of 75 faces. Both searches share their potentials and their rules for sites, and can miss the same path.", "Outside the rates, energies are electronic ones, extrapolated to no smearing, with no zero-point, thermal or entropy terms and no spin–orbit coupling. They hold for this slab and coverage, and the slab's size wasn't varied for this case.", "These are calculated steps on ideal slabs, and no forecast of whether or where a film grows, even where the methods agree. A rule that we built on such steps called 22 of 50 published cases of selective deposition rightly (44%), where always saying “no selectivity” gets 25."], "on_the_full_layer": {"the_layer_alone": {"room_above_the_roomiest_site_Å": 2.3, "work_function_eV": 3.22, "dipole_e_Å": 2.46}, "binding": {"value": {"quantity": "adsorption energy of the whole precursor, which is negative where it binds", "eV": {"r²SCAN+rVV10": -0.61, "optB88-vdW": -0.64, "rev-vdW-DF2": -0.51}, "agreement": "The slab's 3 methods with dispersion agree on the sign, and span 0.13 eV, or 21% of r²SCAN+rVV10's value."}, "held_by": "no bond or hydrogen bond, going by distances", "shortest_distances_Å": {"its Mo to an inhibitor's H": 3.3}, "height_of_its_Mo_above_the_undisturbed_layer's_highest_heavy_atom_Å": 3.3, "bader_charge_of_the_bound_molecule_e": -0.38}, "reactions": [{"sort": "scission of its Mo–Cl bond", "equation": "MoO₂Cl₂ → MoO₂Cl* + Cl*"}, {"sort": "an attack at the O that anchors the inhibitor, with a ligand going to the face's Pt", "equation": "[C₂H₃O₂]* + MoO₂Cl₂ → Cl* + [C₂H₃O₂]MoO₂Cl*"}], "rates": {"celsius": [250, 400, 550], "gas_pressure_Pa": 10, "log10_collisions_with_a_site_per_second": [4.2, 4.2, 4.1], "the_whole_molecule": {"vibrations": "estimated", "entropy_of_adsorption_J_per_mol_K_at_400_C_and_1_bar": -163, "desorption": {"log10_prefactor_per_second_at_400_C": 16.4, "arrhenius_activation_energy_eV_at_400_C": {"r²SCAN+rVV10": 0.47, "optB88-vdW": 0.49}, "log10_rate_constant_per_second": {"r²SCAN+rVV10": [11.9, 12.9, "at once"], "rev-vdW-DF2": [12.9, "at once", "at once"], "optB88-vdW": [11.7, 12.7, "at once"], "spread": [1.2, null, null]}}, "log10_share_of_sites_taken_if_it_did_not_react": {"r²SCAN+rVV10": [-7.7, -8.8, -9.4], "rev-vdW-DF2": [-8.7, -9.5, -10.1], "optB88-vdW": [-7.4, -8.6, -9.3], "spread": [1.3, 0.9, 0.8]}}, "reactions": [{"equation": "MoO₂Cl₂ → MoO₂Cl* + Cl*"}, {"equation": "[C₂H₃O₂]* + MoO₂Cl₂ → Cl* + [C₂H₃O₂]MoO₂Cl*, where the inhibitor's group is in square brackets", "note": "By r²SCAN+rVV10 at 400 °C its product mostly falls back, so its rate rests on the assumed further step, and would be higher if that is quicker.", "vibrations": "estimated", "over_its_transition_state_from_the_bound_molecule": {"log10_prefactor_per_second_at_400_C": 12.3, "log10_rate_constant_per_second": {"r²SCAN+rVV10": [-2.7, 0.6, 2.7], "rev-vdW-DF2": [-4.2, -0.6, 1.8], "optB88-vdW": [-3.5, 0.0, 2.3], "spread": [1.5, 1.2, 0.9]}}, "log10_rate_per_site_per_second_if_it_were_the_only_reaction": {"r²SCAN+rVV10": [-10.5, -10.7, -11.1], "rev-vdW-DF2": [-12.9, -10.6, -10.8], "optB88-vdW": [-10.9, -9.4, -10.0], "spread": [2.4, 1.3, 1.1]}}]}}, "on_the_layer_with_one_molecule_missing": {"the_layer_alone": {"room_above_the_roomiest_site_Å": 3.1, "work_function_eV": 3.29, "dipole_e_Å": 2.39}, "binding": {"value": {"quantity": "adsorption energy of the whole precursor, which is negative where it binds", "eV": {"r²SCAN+rVV10": -0.75, "optB88-vdW": -0.81, "rev-vdW-DF2": -0.59}, "agreement": "The slab's 3 methods with dispersion agree on the sign, and span 0.22 eV, or 29% of r²SCAN+rVV10's value."}, "held_by": "no bond or hydrogen bond, going by distances", "shortest_distances_Å": {"its Mo to an inhibitor's H": 3.14}, "height_of_its_Mo_above_the_undisturbed_layer's_highest_heavy_atom_Å": 1.8, "bader_charge_of_the_bound_molecule_e": -0.27}, "reactions": [{"sort": "scission of its Mo–Cl bond", "equation": "MoO₂Cl₂ → MoO₂Cl* + Cl*"}, {"sort": "an attack at the O that anchors the inhibitor, with a ligand going to the face's Pt", "equation": "[C₂H₃O₂]* + MoO₂Cl₂ → Cl* + [C₂H₃O₂]MoO₂Cl*", "outcome": "Its products didn't keep their bonds as DFT relaxed them."}], "rates": {"celsius": [250, 400, 550], "gas_pressure_Pa": 10, "log10_collisions_with_a_site_per_second": [4.2, 4.2, 4.1], "the_whole_molecule": {"vibrations": "estimated", "entropy_of_adsorption_J_per_mol_K_at_400_C_and_1_bar": -163, "desorption": {"log10_prefactor_per_second_at_400_C": 16.4, "arrhenius_activation_energy_eV_at_400_C": {"r²SCAN+rVV10": 0.6, "rev-vdW-DF2": 0.45, "optB88-vdW": 0.66}, "log10_rate_constant_per_second": {"r²SCAN+rVV10": [10.6, 11.9, 12.7], "rev-vdW-DF2": [12.1, 13.1, "at once"], "optB88-vdW": [10.0, 11.5, 12.4], "spread": [2.1, 1.6, null]}}, "log10_share_of_sites_taken_if_it_did_not_react": {"r²SCAN+rVV10": [-6.4, -7.7, -8.6], "rev-vdW-DF2": [-7.9, -8.9, -9.5], "optB88-vdW": [-5.8, -7.3, -8.3], "spread": [2.1, 1.6, 1.2]}}, "reactions": [{"equation": "MoO₂Cl₂ → MoO₂Cl* + Cl*"}]}}, "run_times": ["annealing of the layer with the learned potential PET-MAD and D3(BJ), 2 runs (177 to 184 atoms): 490 to 640 s each on 16 vCPUs (Intel Xeon).", "search for the precursor's poses on the layer with the learned potential PET-MAD and D3(BJ), 2 runs (182 to 189 atoms): 967 to 998 s each on 16 vCPUs (AMD EPYC).", "search for the precursor's reaction in the layer with the learned potential PET-MAD and D3(BJ), 6 runs (182 to 189 atoms): 3,132 to 4,904 s each on 16 vCPUs (AMD EPYC, Intel Xeon).", "r²SCAN+rVV10 relaxation of a molecule in the DFT code, with the learned potential PET-MAD choosing the steps (5 atoms): 22 s on 8 vCPUs (AMD EPYC).", "r²SCAN+rVV10 single point of a molecule in the DFT code, with a search for lower electronic states (5 atoms): 30 s on 8 vCPUs (AMD EPYC).", "r²SCAN+rVV10 relaxation, with the learned potential PET-MAD choosing the steps, 17 runs (177 to 189 atoms): 133 to 9,086 s each on 16 vCPUs (AMD EPYC, Intel Xeon).", "anneals by molecular dynamics, and relaxations with a learned potential, and not DFT, 10 runs (182 to 189 atoms): 136 to 180 s each on one shared H100.", "a run of the DFT code that needed more memory, 16 runs (182 to 189 atoms): 467 to 4,502 s each on 16 vCPUs (AMD EPYC, Intel Xeon).", "r²SCAN+rVV10 single point, with a search for lower electronic states, 8 runs (182 to 189 atoms): 1,375 to 11,373 s each on 32 vCPUs (AMD EPYC, Intel Xeon).", "r²SCAN+rVV10 search for a saddle in the DFT code, with the learned potential PET-MAD choosing the steps, 6 runs (182 to 189 atoms): 1,213 to 6,545 s each on 16 vCPUs (AMD EPYC, Intel Xeon).", "r²SCAN+rVV10 held relaxation, with the learned potential PET-MAD choosing the steps, 2 runs (182 to 189 atoms): 375 to 426 s each on 16 vCPUs (AMD EPYC, Intel Xeon).", "rev-vdW-DF2 single point, with a search for lower electronic states, 8 runs (177 to 184 atoms): 1,187 to 4,389 s each on 16 vCPUs (AMD EPYC, Intel Xeon).", "optB88-vdW single point, with a search for lower electronic states, 8 runs (177 to 184 atoms): 1,280 to 4,929 s each on 16 vCPUs (AMD EPYC, Intel Xeon).", "rev-vdW-DF2 single point of a molecule in the DFT code, with a search for lower electronic states (5 atoms): 27 s on 8 vCPUs (AMD EPYC).", "optB88-vdW single point of a molecule in the DFT code, with a search for lower electronic states (5 atoms): 28 s on 8 vCPUs (AMD EPYC).", "rev-vdW-DF2 single point, with a search for lower electronic states, 6 runs (189 atoms): 643 to 2,773 s each on 32 vCPUs (AMD EPYC, Intel Xeon).", "optB88-vdW single point, with a search for lower electronic states, 6 runs (189 atoms): 623 to 2,311 s each on 32 vCPUs (AMD EPYC, Intel Xeon).", "r²SCAN+rVV10 single point, with a search for lower electronic states, 6 runs (177 to 182 atoms): 2,633 to 14,482 s each on 16 vCPUs (AMD EPYC, Intel Xeon)."]}